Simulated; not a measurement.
{"formula": "Na4SrHg3F12", "space_group": "Im-3", "property": "effective masses", "method": {"name": "r²SCAN without spin–orbit coupling or phonons, as the bare bands' conductivity masses, averaged over each edge's carriers at 300 K", "program": "The DFT code and BoltzTraP2 26.3.1", "known_error": "We have no test on bands as narrow as its holes', whose masses depend strongly on the functional, and whose real carriers often hop as small polarons, while in our tests the electrons' masses of 12 semiconductors were 8% off HSE06's."}, "notes": ["The distance to the next band is the least at one k-point, among the states within 0.1 eV of the edge.", "Spin–orbit coupling on its heavy atoms can change the masses markedly.", "Values are capped at 50 mₑ. A heavier mass is only rough, and the interpolation's noise can make it far too light.", "The remaining notes are on the crystal's structure and ground state.", "The gap of a halide in r²SCAN is typically 25 to 35% too narrow, by our tests."], "values": {"electron_mass_mₑ": 0.71, "electron_density_of_states_mass_mₑ": 0.7, "effective_density_of_conduction_states_at_300_K_per_cm3": 1.5e+19, "conduction_bottom_at": "Γ", "distance_to_the_next_conduction_band_eV": 1.77, "hole_mass_mₑ": "over 50", "hole_density_of_states_mass_mₑ": "over 50", "valence_top_at": "H", "distance_to_the_next_valence_band_eV": 0.0}, "structure": {"cell": {"a": 8.262}, "sites": [["Na", "8c", 0.25, 0.25, 0.25], ["Sr", "2a", 0, 0, 0], ["Hg", "6b", 0, 0.5, 0.5], ["F", "24g", 0, 0.1683, 0.2924]], "relaxed_in": "r²SCAN", "starting_structure": "a calculated one from the Alexandria database"}, "ground_state": {"method": "r²SCAN", "program": "dft", "energy_above_hull_meV_per_atom": 48, "magnetic_order": "none"}, "notes_on_the_results": {"notes": ["Holes, whose edge lies at H: 540 mₑ in all directions. Their density-of-states mass, with all bands and valleys, is 61 mₑ. Three bands meet at the edge, to within 5 meV."]}, "run_times": {"this_property": ["r²SCAN single point with band energies, 2 runs (20 atoms, 32 k-points): 12 s (bands at 18 k-points) and 16 s (bands at 32 k-points) on 4 vCPUs (Intel Xeon).", "r²SCAN single point with band energies, 3 runs (20 atoms, 32 k-points): from 14 s (bands at 65 k-points) to 46 s (bands at 320 k-points) on 16 vCPUs (Intel Xeon), summing to 88 s.", "BoltzTraP2, band interpolation and Boltzmann transport (20 atoms, 4 bands, 75 irreducible k-points): 4 s on 4 vCPUs (AMD EPYC).", "Together these used 26 vCPU-minutes."]}}